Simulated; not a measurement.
{"formula": "Pd9PtAg2", "space_group": "P4/mmm", "property": "relaxed structure and formation energy", "method": {"name": "r²SCAN", "program": "dft", "known_error": "On alloys and other crystals with few anions or none in our tests, it missed measured formation enthalpies by 0.05 eV per atom and volumes by 1.5% on average. Its competing phases and elements may have used any of our builds. Put on one zero, their energies agreed within 0.13 meV per atom in nine of ten, but about one magnetic run in fifty ended in another state."}, "notes": ["A learned potential took the relaxation's first steps, and DFT finished it. No distortion of lower symmetry was looked for, except any that an order of spins or orbitals brings, so the crystal may be unstable against one.", "The values with spin–orbit coupling rest on a further run, with no atom moved and the spins started along c. All the others leave it out.", "The hull is built from a list of measured and predicted phases of these elements, in the same method. Most of those were relaxed by a learned potential and then loosely by DFT, which in a few left the potential's cell as it was.", "In our tests the cohesive energies of 22 transition metals missed by 0.4 eV per atom on average, and a compound carries its elements' errors in proportion.", "The states at the Fermi level are averaged over about 0.1 eV.", "A label such as Pd1 counts that element's sites, in the structure's order.", "The formation energy is relative to fcc Pd (ferromagnetic in r²SCAN, unlike the real metal; the moments lower that metal by about 10 meV per Pd atom), fcc Pt and fcc Ag.", "Our list of phases has no other structure of this formula, so none was compared.", "The magnetic orders were compared without spin–orbit coupling, which is strong on Pt, and can change which is lowest."], "caution": "Some of these results are doubtful; see the notes after them.", "values": {"formation_energy_eV_per_atom": -0.019, "energy_above_hull_meV_per_atom": 17, "cohesive_energy_eV_per_atom": 4.05, "band_gap_eV": 0.0, "states_at_fermi_level_per_eV_per_atom": 1.14, "unenhanced_sommerfeld_coefficient_mJ_per_K2_per_mol_of_atoms": 2.7, "density_g_per_cm3": 12.37, "volume_Å3_per_atom": 15.31, "magnetic_order": "ferromagnetic", "kind_of_order_is_decided_in_this_method": true, "net_moment_μB_per_formula_unit": 2.62, "formation_energy_with_spin_orbit_eV_per_atom": -0.021, "band_gap_with_spin_orbit_eV": 0.0, "states_at_fermi_level_with_spin_orbit_per_eV_per_atom": 1.25, "dimensions_of_bonding": 3, "is_polar": false, "nearest_neighbours_Å": {"Pd–Pd": 2.76, "Pd–Pt": 2.76, "Pd–Ag": 2.78}, "neighbours": {"Pd1": "8 Pd at 2.76 Å and 4 Pt at 2.78 Å [cuboctahedron]", "Pd2": "8 Pd (4 at 2.78 and 4 at 2.80 Å) and 4 Ag at 2.80 Å [cuboctahedron]", "Pd3": "4 Ag at 2.78 Å and 8 Pd (4 at 2.80 and 4 at 2.81 Å) [cuboctahedron]", "Pd4": "8 Pd (2 at 2.76, 4 at 2.78 and 2 at 2.81 Å), 2 Pt at 2.76 Å and 2 Ag at 2.81 Å [cuboctahedron]", "Pt": "12 Pd (8 at 2.76 and 4 at 2.78 Å) [cuboctahedron]", "Ag": "12 Pd (4 at 2.78, 4 at 2.80 and 4 at 2.81 Å) [cuboctahedron]"}, "shortest_distances_of_other_pairs_Å": {"Pt–Pt": 3.94, "Ag–Ag": 3.94, "Pt–Ag": 3.94}, "lowest_mixture_of_other_formulas": [{"formula": "Pd6PtAg", "space_group": "Fm-3m", "share_of_atoms": 0.667, "formation_energy_eV_per_atom": -0.036, "structure_is_by_analogy": true}, {"formula": "PdAg", "space_group": "R-3m", "share_of_atoms": 0.167, "formation_energy_eV_per_atom": -0.076, "structure_is_from": "the Materials Project"}, {"formula": "Pd", "share_of_atoms": 0.167}], "energy_above_that_mixture_meV_per_atom": 17}, "structure": {"cell": {"a": 3.937, "c": 11.85}, "sites": [["Pd", "1a", 0, 0, 0], ["Pd", "2e", 0, 0.5, 0.5], ["Pd", "2g", 0, 0, 0.3323], ["Pd", "4i", 0, 0.5, 0.1636], ["Pt", "1c", 0.5, 0.5, 0], ["Ag", "2h", 0.5, 0.5, 0.3323]], "relaxed_in": "r²SCAN", "before_relaxation": {"source": "a calculated one from the Alexandria database", "space_group": "P4/mmm", "cell": {"a": 3.973, "c": 11.989}, "sites": [["Pd", "1a", 0, 0, 0], ["Pd", "2e", 0, 0.5, 0.5], ["Pd", "2g", 0, 0, 0.3324], ["Pd", "4i", 0, 0.5, 0.1635], ["Pt", "1c", 0.5, 0.5, 0], ["Ag", "2h", 0.5, 0.5, 0.3321]]}}, "notes_on_the_results": {"notes": ["DFT often gives a metal weak moments that the real one lacks, so this one's may not be real."]}, "run_times": {"relaxation_and_ground_state": ["The learned potential PET-MAD, first guess at the structure, which DFT may not use (12 atoms): 15 s on 4 vCPUs (AMD EPYC).", "r²SCAN single point, 13 runs (12 atoms): from 9 s (243 k-points, light settings) to 60 s (243 k-points, spin-polarised, light settings) on 4 vCPUs, summing to 5.0 min.", "r²SCAN single point, 2 runs (12 atoms, spin-polarised): 12 s (243 k-points, light settings) and 12 s (486 k-points) on 16 vCPUs (AMD EPYC).", "r²SCAN relaxation, 3 runs (12 atoms): from 11 s (486 k-points, 5 steps) to 31 s (486 k-points, spin-polarised, 4 steps) on 16 vCPUs, summing to 54 s.", "r²SCAN single point with band energies (12 atoms, 486 k-points, bands at 126 k-points, spin-polarised): 20 s on 16 vCPUs (AMD EPYC).", "r²SCAN single point with density of states (12 atoms, 128 k-points, 1,024-point k-mesh for the density of states, spin-polarised): 15 s on 16 vCPUs (AMD EPYC).", "r²SCAN+SOC single point with density of states (12 atoms, 128 k-points, 1,024-point k-mesh for the density of states): 75 s on 16 vCPUs (Intel Xeon).", "Together these used 71 vCPU-minutes."]}}